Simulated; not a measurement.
{"formula": "La2Ir4CuGa3", "space_group": "P-4m2", "property": "orbital make-up of the electronic states", "method": {"name": "r²SCAN, with Löwdin's projections of the states", "program": "our DFT code", "known_error": "In our tests on 61 crystals, our DFT code and VASP agreed within 0.05 eV on a centre and 1 point on a share nine times in ten, but another choice of orbitals often changes a share by 10 to 60% of itself, and typically moves a centre by 0.1 eV, or by 0.3 for an early metal's d and 0.7 for a metal's p."}, "notes": ["Our DFT code projects the states on free atoms' orbitals, made orthogonal by Löwdin's method, and our own script averages over energy, so counts and shares are approximate.", "A shell's centre is the mean energy of the middle 80% of its filled states, over all its element's atoms, and its marks are the means around their 10% and 90% points. Its count includes its share of the bonds, so a formally empty shell has one too.", "Energies are from the Fermi level, and states are counted down to −12 eV, or −17 for La 5d, Ga 4s and Ga 4p. A shell may have gaps between its marks, so its centre is a mean and needn't be a level. Weight in a distant band can pull a mark far out, and the centre too.", "Densities of states are of both spins, and are converged to about 5%, except beside narrow peaks and in dips. Those at the Fermi level are averaged over about 0.1 eV, so beside a steep edge they take in its tail.", "The rest of the states lies in shells that aren't named, such as most elements' outer s, or in no orbital, as between the atoms. Most metals' empty p shells aren't projected on, so their neighbours' counts and shares take in part of that weight.", "The d shell of La is wide enough to take in part of the neighbours' states, so its weight in the filled states and at the Fermi level can be too high.", "The f shell of La is empty in the free atom, so its count is mixed in from other states, and its weight in the filled states and at the Fermi level depends much on the projection.", "These states are calculated without spin–orbit coupling, which would split Ir 5d."], "structure": {"cell": {"a": 4.24, "c": 10.34}, "sites": [["La", "2g", 0, 0.5, 0.2484], ["Ir", "1a", 0, 0, 0], ["Ir", "1b", 0.5, 0.5, 0], ["Ir", "2g", 0, 0.5, 0.6346], ["Cu", "1c", 0.5, 0.5, 0.5], ["Ga", "1d", 0, 0, 0.5], ["Ga", "2g", 0, 0.5, 0.8749]], "relaxed_in": "r²SCAN", "starting_structure": "a calculated one from the Alexandria database"}, "values": {"filled_shells": {"La 5d": {"electrons_per_atom": 2.0, "centre_eV": -2.87, "lower_mark_eV": -6.7, "upper_mark_eV": -0.6}, "La 4f": {"electrons_per_atom": 0.2, "centre_eV": -1.88, "lower_mark_eV": -4.2, "upper_mark_eV": -0.4}, "Ir 5d": {"electrons_per_atom": 8.1, "centre_eV": -2.42, "lower_mark_eV": -4.3, "upper_mark_eV": -0.9}, "Cu 3d": {"electrons_per_atom": 9.7, "centre_eV": -2.7, "lower_mark_eV": -3.8, "upper_mark_eV": -1.1}, "Ga 4s": {"electrons_per_atom": 1.2, "centre_eV": -7.1, "lower_mark_eV": -8.5, "upper_mark_eV": -2.6}, "Ga 4p": {"electrons_per_atom": 2.2, "centre_eV": -3.36, "lower_mark_eV": -7.1, "upper_mark_eV": -0.8}}, "states_at_the_fermi_level_per_eV_per_atom": 0.41, "mean_states_per_eV_per_atom_in_ranges_from_the_fermi_level": {"−1.5 to 0 eV": 0.91, "−0.3 to 0 eV": 0.43, "0 to 0.3 eV": 0.41, "0 to 1.5 eV": 0.51}, "shares_at_the_fermi_level_percent": {"Ir 5d": 33, "Ga 4p": 27, "La 5d": 20, "Ga 4s": 4, "La 4f": 3, "Cu 3d": 2, "the rest": 11}, "states_at_the_fermi_level_per_eV_per_atom_of_its_element": {"La 5d": 0.41, "La 4f": 0.057, "Ir 5d": 0.34, "Cu 3d": 0.1, "Ga 4s": 0.056, "Ga 4p": 0.37}}, "ground_state": {"method": "r²SCAN", "program": "our DFT code", "energy_above_hull_meV_per_atom": 43, "magnetic_order": "none"}, "notes_on_the_results": {"notes": ["Within 1.5 eV of the Fermi level the density of states, per eV and atom and averaged over about 0.1 eV, is highest (1.74) at −1.45 eV. Within 1.5 eV of the Fermi level it is lowest (0.36) at the upper end of that range."]}, "run_times": {"this_property": ["Our DFT code, r²SCAN single point with density of states (10 atoms, 324 k-points, 1,792-point k-mesh for the density of states): 47 s on 16 vCPUs (AMD EPYC)."]}}